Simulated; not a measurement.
{"formula": "RhPt12Sb3", "space_group": "P4/mmm", "property": "Bader charges", "method": {"name": "r²SCAN, with Bader's analysis of the density", "program": "our DFT code", "known_error": "In our tests on over 100 crystals, our DFT code's and VASP's mean charges of an element differed by 0.01 e in the median, and by about 0.3 e at most, in perchlorates, where our DFT code's match a calculation with all the electrons."}, "notes": ["Sites are numbered by element in the order of the structure's list, and are given only where an element's atoms differ by 0.05 e or more.", "A Bader charge is not an oxidation state: in a salt it's usually smaller, and in an alloy it also counts how the atoms share the space.", "Our own script averages the atoms' charges, and gives any maximum of the density on a bond between two like atoms of a non-metal or metalloid to those atoms.", "Electrons between the atoms, as in an electride, count as an atom's unless the density has a maximum there.", "The values leave out spin–orbit coupling.", "The remaining notes are on the crystal's structure and ground state.", "The magnetic orders were compared without spin–orbit coupling, which is strong on Rh, and can change which is lowest.", "r²SCAN can give a metal moments that are too large, or that the real one lacks, and can choose the wrong order."], "caution": "The crystal's structure or ground state is in some doubt; see the notes after the results.", "structure": {"cell": {"a": 3.973, "c": 16.558}, "sites": [["Rh", "1a", 0, 0, 0], ["Pt", "1c", 0.5, 0.5, 0], ["Pt", "1d", 0.5, 0.5, 0.5], ["Pt", "2h", 0.5, 0.5, 0.2584], ["Pt", "4i", 0, 0.5, 0.1183], ["Pt", "4i", 0, 0.5, 0.3777], ["Sb", "1b", 0, 0, 0.5], ["Sb", "2g", 0, 0, 0.2318]], "relaxed_in": "r²SCAN", "starting_structure": "a calculated one from the Alexandria database"}, "values": {"mean_charges_e": {"Rh": 0.23, "Pt": -0.28, "Sb": 1.04}, "charges_of_unlike_sites_e": {"Pt1": -0.07, "Pt2": -0.36, "Pt3": -0.36, "Pt4": -0.28, "Pt5": -0.27, "Sb1": 1.16, "Sb2": 0.98}, "mean_basin_volumes_Å3": {"Rh": 13.9, "Pt": 16.8, "Sb": 15.2}}, "ground_state": {"method": "r²SCAN", "program": "our DFT code", "energy_above_hull_meV_per_atom": 100, "magnetic_order": "ferromagnetic", "kind_of_order_is_decided_in_this_method": false}, "notes_on_the_results": {"notes": ["The remaining notes are on the crystal's structure and ground state.", "The magnetic order is undecided, since the lowest states are too close to rank with confidence."]}, "run_times": {"this_property": ["Our DFT code, r²SCAN single point with Bader charges (16 atoms, 800 k-points, spin-polarised): 3.3 min on 16 vCPUs (Intel Xeon)."]}}